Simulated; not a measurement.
{"formula": "C14H8Ag2N8", "space_group": "P-1", "property": "effective masses", "method": {"name": "r²SCAN+rVV10 without spin–orbit coupling or phonons, as the bare bands' conductivity masses, averaged over each edge's carriers at 300 K", "program": "The DFT code and BoltzTraP2 26.3.1", "known_error": "We have no test on bands as narrow as its holes', whose masses depend strongly on the functional, and whose real carriers often hop as small polarons, while in our tests the electrons' masses of 12 semiconductors were 8% off HSE06's."}, "notes": ["A carrier's mass is the harmonic mean over directions.", "The distance to the next band is the least at one k-point, among the states within 0.1 eV of the edge.", "Coordinates of k are in the reciprocal axes of the conventional cell.", "The remaining notes are on the crystal's structure and ground state.", "The gap in r²SCAN+rVV10 is typically 20 to 30% too narrow, by our tests."], "caution": "Some of these results are doubtful; see the notes after them.", "structure": {"cell": {"a": 5.914, "b": 7.44, "c": 8.014, "alpha": 87.75, "beta": 84.53, "gamma": 80.66}, "sites": [["Ag", "2i", 0.1743, 0.1005, 0.3969], ["C", "2i", 0.0232, 0.4583, 0.9171], ["C", "2i", 0.0976, 0.6197, 0.3455], ["C", "2i", 0.1453, 0.5285, 0.1959], ["C", "2i", 0.2389, 0.3605, 0.8654], ["C", "2i", 0.2744, 0.2762, 0.7126], ["C", "2i", 0.2606, 0.9132, 0.0288], ["C", "2i", 0.3188, 0.8368, 0.7489], ["N", "2i", 0.108, 0.282, 0.609], ["N", "2i", 0.222, 0.9946, 0.153], ["N", "2i", 0.3358, 0.849, 0.6017], ["N", "2i", 0.3098, 0.8015, 0.9075], ["H", "2i", 0.2281, 0.6172, 0.4321], ["H", "2i", 0.3161, 0.4525, 0.1681], ["H", "2i", 0.3797, 0.3458, 0.944], ["H", "2i", 0.4401, 0.199, 0.6706]], "relaxed_in": "r²SCAN+rVV10", "starting_structure": "a measured one from the Crystallography Open Database"}, "values": {"electron_mass_mₑ": 1.6, "electron_masses_by_direction_mₑ": {"at 20° from c": 0.87, "at 15° from a": 2.4, "at 19° from the normal to the ac plane": 3.1}, "electron_mass_within_layers_mₑ": 1.4, "electron_density_of_states_mass_mₑ": 1.7, "effective_density_of_conduction_states_at_300_K_per_cm3": 5.6e+19, "conduction_bottom_at": "zone-boundary point k = (0.5, 0.5, 0)", "distance_to_the_next_conduction_band_eV": 1.41, "hole_mass_mₑ": 3.3, "hole_masses_by_direction_mₑ": {"at 2° from a": 1.4, "at 5° from the normal to the ab plane": 5.1, "at 3° from the normal to the ac plane": 45}, "hole_mass_within_layers_mₑ": 8.4, "hole_density_of_states_mass_mₑ": 5.4, "effective_density_of_valence_states_at_300_K_per_cm3": 3.1e+20, "valence_top_at": "zone-boundary point k = (0.5, 0, 0)", "distance_to_the_next_valence_band_eV": 0.02}, "ground_state": {"method": "r²SCAN+rVV10", "program": "dft", "energy_above_hull_meV_per_atom": 308, "magnetic_order": "none"}, "notes_on_the_results": {"notes": ["HSE06 puts the valence top at zone-boundary point k = (0.5, 0.5, 0), so the holes' masses may differ from these.", "The remaining notes are on the crystal's structure and ground state.", "Its volume ends 8% smaller than in the measured structure from which it began. The calculation leaves out thermal and zero-point expansion."]}, "run_times": {"this_property": ["r²SCAN+rVV10 single point with band energies, 5 runs (32 atoms, 36 k-points): from 12 s (bands at 82 k-points) to 25 s (bands at 278 k-points) on 16 vCPUs (AMD EPYC), summing to 1.7 min.", "BoltzTraP2, band interpolation and Boltzmann transport (32 atoms, 3 bands, 593 irreducible k-points): 5 s on 4 vCPUs (Intel Xeon).", "Together these used 28 vCPU-minutes."]}}